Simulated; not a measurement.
{"formula": "Zr3Al3C5", "space_group": "P6_3/mmc", "property": "pair of antisites", "of": {"defect": "Al and Zr on each other's sites", "charge": 0}, "method": {"name": "r²SCAN supercell, relaxed in a fixed cell", "program": "dft", "known_error": "It wasn't checked against measurement; in seven tests a larger cell changed it by up to 0.34 eV, and may change it by more where the two atoms aren't neighbours or leave their sites."}, "notes": ["Two nearby atoms of unlike elements, from among Al and Zr, were exchanged in a supercell of 154 atoms that repeats every 8.9 Å, and all atoms were relaxed in the fixed cell.", "An element's sites are numbered in the order in which the structure lists them."], "values": {"energy_to_exchange_two_nearby_atoms_eV": 3.25}, "structure": {"cell": {"a": 3.348, "c": 27.636}, "sites": [["Zr", "2a", 0, 0, 0], ["Zr", "4f", "1/3", "2/3", 0.5955], ["Al", "2b", 0, 0, 0.25], ["Al", "4f", "1/3", "2/3", 0.1774], ["C", "2c", "1/3", "2/3", 0.25], ["C", "4e", 0, 0, 0.1525], ["C", "4f", "1/3", "2/3", 0.0502]], "relaxed_in": "r²SCAN", "starting_structure": "a calculated one from the Materials Project"}, "ground_state": {"method": "r²SCAN", "program": "dft", "energy_above_hull_meV_per_atom": 0, "magnetic_order": "none"}, "notes_on_the_results": {"notes": ["The cheapest pair is Al2–Zr2 (2.98 Å), whose exchange takes 3.25 eV.", "The mean distance to the atoms that were nearest to each site goes from 2.04 to 2.15 Å with Zr on Al2's site and from 2.40 to 2.40 Å with Al on Zr2's site.", "A learned potential (PET-OMat) gave DFT its first guesses, and found no other low minimum by pushing the atoms around this pair, leaving aside any in which it goes back. Also relaxed: Al1–Zr2 (4.69 Å), 0.59 eV higher; Al2–Zr1 (5.27 Å), 0.77 eV higher. Further pairs were relaxed only with that potential, which puts Al1–Zr1 (7.68 Å) and Al1–Zr1 (6.91 Å) higher, though it can misrank them."]}, "run_times": {"this_property": ["Choice of a supercell: 2 s on 16 vCPUs (Intel Xeon).", "The learned potential PET-OMat, relaxations of a supercell with an antisite pair (154 atoms, 5 defect positions): 2.1 min on 16 vCPUs (AMD EPYC).", "r²SCAN relaxation in a fixed cell, 5 runs (154 atoms, 9 k-points): from 5.9 min (5 steps) to 13 min (9 steps) on 16 vCPUs, summing to 47 min.", "r²SCAN single point, 10 runs: from 5 s (22 atoms, 63 k-points) to 14 min (154 atoms, 9 k-points, spin-polarised) on 16 vCPUs, summing to 53 min.", "r²SCAN single point, 2 runs (154 atoms, 147 k-points): 96 min to 1.9 h each on 32 vCPUs.", "Together these used 139 vCPU-hours.", "Its runs, timed or not, include those on the perfect crystal."]}}